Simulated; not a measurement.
{"title": "Selective deposition: binding and first reactions of SiMe₂(NMe₂)₂ [bis(dimethylamino)dimethylsilane] on bare Cu(111)", "notation": "A star marks what is bound to the surface. Me is methyl and NMe₂ is dimethylamido.", "series": [{"series": "Selective deposition: SiMe₂(NMe₂)₂ [bis(dimethylamino)dimethylsilane] on each surface", "what_changes": "the surface"}, {"series": "Selective deposition: each inhibitor on bare Cu(111)", "what_changes": "the inhibitor"}], "method": {"slab": "The slab was cut from the bulk crystal, with 4 atomic layers. The lowest 2 are held at the bulk's places. For this record DFT relaxed all but the 32 held atoms of the slab's 64 (Cu₆₄), in a periodic cell of 10.07 by 10.07 Å at 120° (0.88 nm²) that is 27.5 Å high.", "dft": "Plane-wave PAW DFT, with a cutoff of 510 eV (around which the plane waves fade out), a 4×4 mesh of k-points shifted from Γ by 0.5 and 0.5 of a step, Gaussian smearing of 0.2 eV and a dipole correction. Each gas is one molecule in a box, at the same cutoff. Structures were converged on r²SCAN+rVV10's own forces, to 0.03 eV/Å unless a doubt says otherwise, by our optimiser, in which a learned potential only chooses the next point. Each energy is then a single point with a search for lower electronic states, magnetic ones included. The values in optB88-vdW, rev-vdW-DF2 and RPBE are such single points on r²SCAN+rVV10's structures, and not those methods' own minima or saddles. RPBE has no dispersion term, so can put a state that dispersion binds, as it does a large adsorbed molecule, far too high.", "search_for_poses": "Poses of the whole molecule were proposed by the learned potential PET-MAD-S 1.6.0 and another learned potential, from 240 starts and by brief heating. DFT relaxed 6 of the lowest. The bound state is the lowest that stayed whole, of those and of the reactions' own starts, and a lower one may exist.", "search_for_reactions": "The sorts of reaction were chosen by rule, from the molecule's groups and the face's sites. Each was searched with the potential PET-MAD (PET-MAD-S 1.6, learned from r²SCAN without spin), with D3(BJ) added, from many docked starts at a few sites of each kind and from the lowest poses, by climbing from half-made bonds and by driving them. DFT followed the likeliest paths of the likeliest sorts, going by their tops and by how firmly their products are held. A product is its own path's, and a lower one may lie at another site. A saddle has a negative curvature in DFT, and was followed down on both sides. No barrier was searched for between the gas, the bound state and a path's own start. A lower path, or another reaction altogether, may exist.", "warnings": "The optimiser's points go through the program's interface for dynamics, which can warn of a trajectory's energy whenever the search jumps to an unrelated structure. A real change of electronic state at a given structure shows against its single point, and is then listed as a doubt.", "states": "All of these are r²SCAN+rVV10's, unless a key names another method. An atom's number is its place in the cell, and a bonded neighbour is any atom within about 1.3 times the sum of the covalent radii, which at a saddle can be a mere contact. Energies count from the surface before the step, with any arriving gas far away. An imaginary wavenumber is from DFT's curvature along a direction that the optimiser's model gave, so its size is a lower limit. Where a molecule has no bound empty level, its LUMO is a state of its box. A d band's centre is taken from 10 eV below the Fermi level to 5 eV above. The dipole is the whole cell's, and is positive where its positive end is on top. Lists of vibrations hold the other atoms still, and so can give a smaller imaginary one. Positions are those of the molecule and the atoms that hold it, with the vacuum along +z."}, "known_errors": ["This method's transition states missed our check against measurements: r²SCAN+rVV10 put 18 of 19, mostly of small molecules on silicon and metals, lower against the gas than experiments do, and was off by 0.38 eV on average (76% of their mean size, or 3.7 decades in a rate at 250 °C), and rev-vdW-DF2 by 0.30 eV (59%). A second check judged r²SCAN+rVV10's mean errors by pass marks that we fixed beforehand. Its measurements are mostly of small molecules, and its desorptions mostly of weakly bound ones, near 200 K. The 55 free-energy barriers to desorption from metals were 22% off, mostly too high, which passes, but is no better than guessing one value for all (rev-vdW-DF2 was 30% off, mostly too low, and misses). Without Au and Ag r²SCAN+rVV10's error is 32%, which would miss. The 31 on bare oxides and graphite were 18% off, which passes (rev-vdW-DF2 was 29% off, and misses). The 20 prefactors of desorption were 1.5 decades off, mostly too high, which only just passes, but is no better than guessing one value for all. The 16 free-energy barriers to a first reaction on metals were 26% off, mostly too low, which misses (rev-vdW-DF2 was 26% off, mostly too low, and misses). The 14 free-energy barriers to a layer's decomposition on metals were 51% off, mostly too high, which misses, and is no better than guessing one value for all (rev-vdW-DF2 was 50% off, and misses). The worst was four times too high, in a perfect layer that left its fragments no free site, and 3 more layers gave no value. The 10 chances that a precursor reacts at a collision were 4.2 decades off, too high in 8, which misses, and is no better than guessing one value for all (rev-vdW-DF2 was 4.0 decades off, too high in 8, and misses). About half of those references are our estimates from the dose that saturates a face, whereas the calculation is for its best site. The 12 chances that H₂ or CH₄ reacts at a collision with a metal were 1.6 decades off, too high in 12, which passes (rev-vdW-DF2 was 1.0 decades off, too high in 10, and passes). The 43 full layers' densities were 27% off, which misses. On metals the outcome was right for 42 of 43 molecules that react on heating, and 18 of 27 that leave whole, which misses. Another 5 of its slowest cases hadn't ended. No rate was checked for a precursor of Mo, Ru or Hf, on a native oxide, or for any precursor on a layer.", "In r²SCAN+rVV10, 39 bound states moved by 0.02 eV on average (1% of the binding), and by 0.2 eV at most. The tops of 34 fastest reactions moved by 0.11 eV (11% of the barrier): four were lower by 0.1 to 0.5 eV, and three were higher, the worst by 0.8 and 1.2 eV. Once a slower reaction's top fell by 0.5 eV, which made it the fastest. Both searches share their potentials and their rules for sites, so they can miss the same path.", "Outside the rates, energies are electronic ones, extrapolated to no smearing, with no zero-point, thermal or entropy terms and no spin–orbit coupling. They hold for this slab and coverage, and the slab's size wasn't varied for this case.", "The face is one ideal slab, without steps, defects or impurities other than any that its description names, and it carries one such molecule in each cell.", "These are calculated steps on ideal slabs, and no forecast of whether or where a film grows, even where the methods agree. A rule that we built on such steps called 22 of 50 published cases of selective deposition rightly (44%), where always saying “no selectivity” gets 25."], "binding": {"value": {"quantity": "adsorption energy, which is negative where it binds. With its sign turned it's the barrier to desorption, if none lies in the way of adsorption", "eV": {"r²SCAN+rVV10": -1.16, "optB88-vdW": -0.94, "rev-vdW-DF2": -0.77, "RPBE": 1.22}, "agreement": "The slab's 3 methods with dispersion agree on the sign, and span 0.39 eV, or 34% of r²SCAN+rVV10's value. RPBE, without dispersion, has the opposite sign to r²SCAN+rVV10."}, "relaxed_poses_above_the_lowest_in_r²SCAN+rVV10_eV": "0.00, 0.00, 0.00, 0.00, 0.00, 0.36. These are the relaxations' own energies, before any search for a lower magnetic state.", "held_by": "no bond or hydrogen bond, going by distances", "shortest_distances_Å": {"its N to the face's Cu": 2.35}, "its_most_stretched_bond": "Si–N, by 3%", "states": {"the surface alone": {"bonded_neighbours_Å": {"Cu49": "9 Cu at 2.50 to 2.52", "Cu61": "9 Cu at 2.50 to 2.52"}, "bader_charges_e": {"Cu49": -0.03, "Cu61": -0.03}, "work_function_eV": 4.93, "d_band_centres_from_the_fermi_level_eV": {"Cu49": -2.64, "Cu61": -2.64}, "dipole_e_Å": 0.0}, "the free molecule": {"bonded_neighbours_Å": {"Si65": "N75 1.72, N84 1.72, C66 1.87, C70 1.87", "N75": "C76 1.45, C74 1.45, Si65 1.72", "N84": "C83 1.45, C85 1.45, Si65 1.72"}, "bader_charges_e": {"Si65": 3.08, "N75": -1.53, "N84": -1.53}, "homo_lumo_gap_eV": {"r²SCAN+rVV10": 4.71}}, "the bound molecule": {"bonded_neighbours_Å": {"Cu49": "9 Cu at 2.54 to 2.64", "Cu61": "9 Cu at 2.54 to 2.64", "Si65": "N84 1.78, N75 1.78, C66 1.86, C70 1.87", "N75": "C76 1.48, C74 1.48, Si65 1.78", "N84": "C85 1.48, C83 1.48, Si65 1.78"}, "bader_charges_e": {"Cu49": 0.12, "Cu61": 0.12, "Si65": 3.04, "N75": -1.45, "N84": -1.45, "sum over the atoms from the gas": 0.01}, "work_function_eV": 3.04, "dipole_e_Å": 0.92}}, "vibrations": {"method": "r²SCAN+rVV10, harmonic, with imaginary wavenumbers written as negative", "moving_atoms": "C6H18N2Si", "zero_point_energy_less_the_reactants_eV": 0.04, "wavenumbers_per_cm": [3114, 3108, 3104, 3091, 3090, 3077, 3074, 3067, 3020, 3005, 3004, 3003, 3001, 2971, 2949, 2946, 2929, 2927, 1497, 1487, 1482, 1476, 1474, 1465, 1462, 1453, 1451, 1445, 1444, 1441, 1431, 1422, 1419, 1412, 1280, 1270, 1242, 1242, 1165, 1159, 1126, 1115, 1105, 1102, 1041, 1036, 931, 920, 837, 822, 785, 743, 706, 667, 663, 587, 443, 421, 382, 377, 348, 330, 306, 306, 277, 256, 247, 243, 237, 225, 199, 180, 163, 161, 119, 99, 94, 83, 51, 47, 33]}, "positions_Å": "Cu49 0.00 5.82 12.35; Cu61 -2.54 5.82 12.35; Si65 -1.27 5.27 15.47; C66 -1.27 3.41 15.48; H67 -1.28 2.96 14.48; H68 -0.39 3.04 16.00; H69 -2.15 3.04 16.01; C70 -1.27 5.84 17.25; H71 -2.15 5.46 17.77; H72 -1.26 6.93 17.36; H73 -0.39 5.45 17.78; C74 -3.90 5.05 15.04; N75 -2.74 5.89 14.68; C76 -3.08 7.27 15.07; H77 -4.80 5.46 14.57; H78 -3.78 4.03 14.66; H79 -4.07 5.02 16.13; H80 -3.97 7.59 14.51; H81 -2.28 7.96 14.80; H82 -3.30 7.36 16.14; C83 1.37 5.04 15.04; N84 0.21 5.89 14.69; C85 0.55 7.27 15.07; H86 1.24 4.03 14.67; H87 1.54 5.01 16.13; H88 2.26 5.46 14.57; H89 -0.26 7.96 14.81; H90 1.44 7.59 14.51; H91 0.77 7.35 16.14"}, "reactions": [{"sort": "scission of one of its C–H bonds", "equation": "SiMe₂(NMe₂)₂ → C₆H₁₇N₂Si* + H*, by C–H scission", "reacting_bonds": {"where_the_path's_search_began": "at a C bonded to three H and one N, over one Cu atom", "bonds_to_break": ["C74–H77"], "pairs_that_the_search_drew_together": ["H77–Cu60", "C74–Cu60"]}, "outcome": "One saddle was found on the path. The product has a lower form, which a learned potential found and DFT relaxed, and the way to it wasn't calculated. The reaction energy is that form's.", "values": [{"quantity": "barrier, from the bound molecule to the highest saddle", "eV": {"r²SCAN+rVV10": 1.09, "optB88-vdW": 0.98, "rev-vdW-DF2": 0.92, "RPBE": 0.2}, "agreement": "The slab's 3 methods with dispersion span 0.17 eV, or 16% of r²SCAN+rVV10's value."}, {"quantity": "energy of the highest saddle, from the reactants apart", "eV": {"r²SCAN+rVV10": -0.06, "optB88-vdW": 0.04, "rev-vdW-DF2": 0.15, "RPBE": 1.42}, "agreement": "The slab's 3 methods with dispersion disagree on the sign, and span 0.21 eV, about a value near zero. RPBE, without dispersion, has the opposite sign to r²SCAN+rVV10."}, {"quantity": "reaction energy with all the products on the surface, from the reactants apart", "eV": {"r²SCAN+rVV10": -0.47, "optB88-vdW": -0.18, "rev-vdW-DF2": -0.07, "RPBE": 1.73}, "agreement": "The slab's 3 methods with dispersion agree on the sign, and span 0.40 eV, or 85% of r²SCAN+rVV10's value. RPBE, without dispersion, has the opposite sign to r²SCAN+rVV10."}], "states": [{"state": "the path's start", "is": "a minimum", "energy_eV": -1.16, "lengths_Å": {"C74–H77": 1.1, "H77–Cu60": 3.24, "C74–Cu60": 3.27}, "bonded_neighbours_Å": {"Cu60": "9 Cu at 2.47 to 2.54", "C74": "H78 1.09, H77 1.10, H79 1.10, N75 1.48", "H77": "C74 1.10"}, "bader_charges_e": {"Cu60": -0.04, "C74": 0.32, "H77": 0.01, "sum over the atoms from the gas": 0.01}, "work_function_eV": 3.04, "dipole_e_Å": 0.92}, {"state": "the saddle", "is": "a saddle", "energy_eV": -0.06, "lengths_Å": {"C74–H77": 1.96, "H77–Cu60": 1.81, "C74–Cu60": 3.37}, "imaginary_wavenumber_per_cm": 81, "bonded_neighbours_Å": {"Cu60": "H77 1.81, 9 Cu at 2.51 to 2.55", "C74": "H78 1.08, H79 1.09, N75 1.32", "H77": "Cu57 1.73, Cu61 1.80, Cu60 1.81"}, "bader_charges_e": {"Cu60": 0.04, "C74": 0.59, "H77": -0.28, "sum over the atoms from the gas": 0.15}, "work_function_eV": 2.82, "dipole_e_Å": 1.03, "other_bonds_since_the_reactants": "Cu57–H77 and Cu61–H77 formed"}, {"state": "the path's end", "is": "a minimum", "energy_eV": -0.25, "lengths_Å": {"C74–H77": 2.95, "H77–Cu60": 1.71, "C74–Cu60": 3.82}, "bonded_neighbours_Å": {"Cu60": "H77 1.71, 9 Cu at 2.49 to 2.56", "C74": "H78 1.09, H79 1.11, N75 1.40, Cu57 2.28, Cu53 2.30", "H77": "Cu61 1.69, Cu60 1.71, Cu57 1.74"}, "bader_charges_e": {"Cu60": 0.07, "C74": 0.2, "H77": -0.31, "sum over the atoms from the gas": -0.38}, "work_function_eV": 3.62, "dipole_e_Å": 0.64, "other_bonds_since_the_reactants": "Cu53–C74, Cu57–C74, Cu57–H77 and Cu61–H77 formed"}, {"state": "the settled product", "bonded_neighbours_Å": {"Cu60": "H77 1.71, 9 Cu at 2.50 to 2.55", "C74": "H78 1.09, H79 1.09, N75 1.41, Cu53 2.09", "H77": "Cu60 1.71, Cu61 1.73, Cu57 1.73"}, "bader_charges_e": {"Cu60": 0.07, "C74": 0.24, "H77": -0.32}, "work_function_eV": 3.41, "dipole_e_Å": 0.75}], "vibrations_at_its_top": {"method": "r²SCAN+rVV10, harmonic, with imaginary wavenumbers written as negative", "moving_atoms": "C6H18N2Si", "zero_point_energy_less_the_reactants_eV": -0.17, "wavenumbers_per_cm": [3224, 3108, 3107, 3105, 3103, 3096, 3094, 3079, 3074, 3053, 3023, 3004, 2992, 2991, 2957, 2941, 2925, 1541, 1520, 1490, 1478, 1474, 1467, 1460, 1458, 1451, 1448, 1440, 1437, 1432, 1427, 1387, 1319, 1279, 1273, 1266, 1183, 1161, 1129, 1113, 1104, 1085, 1084, 1015, 969, 931, 845, 821, 805, 747, 723, 708, 688, 666, 646, 586, 440, 397, 394, 375, 328, 314, 277, 239, 220, 218, 201, 193, 166, 163, 153, 141, 129, 101, 71, 54, 45, 22, 18, -2, -92]}, "positions_Å": {"the saddle": "Cu57 5.03 5.82 12.18; Cu60 6.29 3.64 12.17; Cu61 7.54 5.82 12.18; Si65 7.45 6.44 16.60; C66 8.57 5.13 15.92; H67 9.57 5.24 16.34; H68 8.22 4.13 16.17; H69 8.66 5.19 14.83; C70 6.89 6.10 18.35; H71 6.50 5.08 18.42; H72 6.10 6.78 18.67; H73 7.72 6.19 19.05; C74 5.50 5.27 15.02; N75 5.91 6.35 15.65; C76 5.13 7.58 15.51; H77 6.23 5.13 13.20; H78 6.05 4.34 15.14; H79 4.49 5.21 14.64; H80 5.60 8.23 14.76; H81 5.10 8.11 16.47; H82 4.12 7.35 15.18; C83 9.03 8.38 15.42; N84 8.14 7.99 16.50; C85 7.68 9.14 17.26; H86 9.37 7.51 14.85; H87 9.92 8.89 15.81; H88 8.55 9.06 14.71; H89 7.02 8.83 18.07; H90 7.13 9.85 16.62; H91 8.53 9.67 17.69", "the settled product": "Cu53 2.50 5.78 12.33; Cu57 5.05 5.82 12.18; Cu60 6.29 3.63 12.17; Cu61 7.55 5.82 12.18; Si65 8.48 -1.62 15.91; C66 10.04 -2.62 15.96; H67 10.78 -2.13 16.59; H68 9.84 -3.61 16.38; H69 10.48 -2.76 14.97; C70 7.96 -1.16 17.64; H71 7.82 -2.06 18.25; H72 7.03 -0.59 17.69; H73 8.73 -0.56 18.12; C74 7.47 -3.62 14.31; N75 7.20 -2.57 15.21; C76 5.80 -2.23 15.33; H77 6.30 5.06 13.11; H78 8.46 -4.04 14.47; H79 6.72 -4.42 14.40; H80 5.64 -1.52 16.15; H81 5.20 -3.12 15.52; H82 5.42 -1.77 14.39; C83 10.07 0.47 15.21; N84 8.77 -0.15 14.98; C85 7.71 0.85 15.14; H86 10.88 -0.22 14.98; H87 10.19 0.84 16.25; H88 10.19 1.34 14.55; H89 6.73 0.41 14.93; H90 7.86 1.67 14.42; H91 7.71 1.29 16.15"}}, {"sort": "scission of its Si–NMe₂ bond", "equation": "SiMe₂(NMe₂)₂ → SiMe₂(NMe₂)* + NMe₂*", "reacting_bonds": {"where_the_path's_search_began": "over one Cu atom", "bonds_to_break": ["Si65–N75"], "pairs_that_the_search_drew_together": ["Si65–Cu60", "N75–Cu60"]}, "outcome": "One saddle was found on the path. DFT relaxed another start to a lower form of the product than the path's end, and that gives the reaction energy. No way to it was joined.", "doubts": ["Some of these results are doubtful; see the notes after them."], "values": [{"quantity": "barrier, from the bound molecule to the highest saddle", "eV": {"r²SCAN+rVV10": 1.39, "optB88-vdW": 1.46, "rev-vdW-DF2": 1.39, "RPBE": 1.69}, "agreement": "The slab's 3 methods with dispersion span 0.07 eV, or 5% of r²SCAN+rVV10's value."}, {"quantity": "energy of the highest saddle, from the reactants apart", "eV": {"r²SCAN+rVV10": 0.23, "optB88-vdW": 0.52, "rev-vdW-DF2": 0.62, "RPBE": 2.91}, "agreement": "The slab's 3 methods with dispersion agree on the sign, and span 0.39 eV, or 170% of r²SCAN+rVV10's value. RPBE, without dispersion, has the same sign as r²SCAN+rVV10."}, {"quantity": "reaction energy with all the products on the surface, from the reactants apart", "eV": {"r²SCAN+rVV10": -0.65, "optB88-vdW": -0.21, "rev-vdW-DF2": -0.13, "RPBE": 2.18}, "agreement": "The slab's 3 methods with dispersion agree on the sign, and span 0.52 eV, or 80% of r²SCAN+rVV10's value. RPBE, without dispersion, has the opposite sign to r²SCAN+rVV10."}], "states": [{"state": "the saddle", "is": "a saddle", "energy_eV": 0.23, "lengths_Å": {"Si65–N75": 2.36, "Si65–Cu60": 2.37, "N75–Cu60": 2.88}, "imaginary_wavenumber_per_cm": 76, "bonded_neighbours_Å": {"Cu60": "Si65 2.37, 9 Cu at 2.49 to 2.59", "Si65": "C70 1.90, C66 1.90, N84 1.95, N75 2.36, Cu60 2.37", "N75": "C74 1.46, C76 1.46, Cu55 2.02, Si65 2.36"}, "bader_charges_e": {"Cu60": -0.16, "Si65": 2.29, "N75": -1.11, "sum over the atoms from the gas": -0.34}, "work_function_eV": 3.82, "dipole_e_Å": 0.55, "other_bonds_since_the_reactants": "Cu55–N75 and Cu61–N84 formed"}, {"state": "the products together on the surface", "bonded_neighbours_Å": {"Cu60": "N75 2.05, 9 Cu at 2.50 to 2.65", "Si65": "N84 1.81, C70 1.89, C66 1.89, Cu64 2.36, Cu61 2.82", "N75": "C74 1.46, C76 1.46, Cu55 2.01, Cu60 2.05"}, "bader_charges_e": {"Cu60": 0.2, "Si65": 2.22, "N75": -1.1}, "work_function_eV": 3.55, "dipole_e_Å": 0.68}], "notes_on_the_results": {"doubts": ["Another proposed path, which might be lower, came to nothing in DFT. It reacted in another way first.", "In the saddle the molecule comes within 2.1 Å of its periodic image, so the values are those of a crowded layer."]}}], "rates": {"about": "Rates are by transition-state theory, from each named method's energies on r²SCAN+rVV10's structures, with a value for each temperature. The spread is the range of the methods' logarithms. rev-vdW-DF2 and optB88-vdW are close kin, so their agreement shows little. Gases are ideal, with their translation, rigid rotation, symmetry number and spin. Calculated vibrations are r²SCAN+rVV10's harmonic ones, of the whole molecule and of the surface's light atoms that it engages. A small imaginary one counts as real, and any under 50 cm⁻¹ is raised to that. Every site is taken to cover 0.2 nm², to match the calculated one, to ignore its neighbours and to trap each molecule that strikes it while it's empty. Desorption follows from that by detailed balance. “At once” marks a constant over kT/h, about 10¹³ s⁻¹, where this theory fails and no spread is given. A reaction's rate is how fast an unreacted site is converted for good, if that were its only reaction. A product can fall back until its by-product leaves, or until a further step uses it up, which is assumed to take a second. Only the time that a site spends unreacted is counted, so a rate can exceed that step's. An H atom that splits off an arriving molecule on a metal is assumed not to return. The rate includes the wait for a molecule, so it can't exceed the collisions, and methods that all reach that limit may still differ on the barrier. Tunnelling, other conformers and a weakly bound molecule's free gliding are left out, so the spread isn't the whole error. These are single steps on an ideal face, and not rates of growth.", "celsius": [150, 250, 350, 450], "gas_pressure_Pa": 10, "log10_collisions_with_a_site_per_second": [4.3, 4.3, 4.2, 4.2], "the_whole_molecule": {"vibrations": "calculated", "entropy_of_adsorption_J_per_mol_K_at_250_C_and_1_bar": -223, "desorption": {"log10_prefactor_per_second_at_250_C": 19.7, "arrhenius_activation_energy_eV_at_250_C": {"r²SCAN+rVV10": 1.07, "optB88-vdW": 0.85}, "log10_rate_constant_per_second": {"r²SCAN+rVV10": [6.9, 9.4, 11.0, 12.2], "rev-vdW-DF2": [11.5, "at once", "at once", "at once"], "optB88-vdW": [9.5, 11.5, 12.8, "at once"], "spread": [4.6, null, null, null]}}, "log10_share_of_sites_taken_if_it_did_not_react": {"r²SCAN+rVV10": [-2.6, -5.1, -6.8, -8.0], "rev-vdW-DF2": [-7.2, -8.8, -9.9, -10.7], "optB88-vdW": [-5.2, -7.2, -8.6, -9.5], "spread": [4.6, 3.7, 3.1, 2.7]}}, "reactions": [{"equation": "SiMe₂(NMe₂)₂ → C₆H₁₇N₂Si* + H*, by C–H scission", "note": "By r²SCAN+rVV10 at 150 °C its H could return within a second, so its rate holds only if that H is carried off.", "vibrations": "calculated", "over_its_transition_state_from_the_bound_molecule": {"log10_prefactor_per_second_at_250_C": 14.9, "arrhenius_activation_energy_eV_at_250_C": {"r²SCAN+rVV10": 0.96, "rev-vdW-DF2": 0.79, "optB88-vdW": 0.84}, "log10_rate_constant_per_second": {"r²SCAN+rVV10": [3.4, 5.6, 7.1, 8.2], "rev-vdW-DF2": [5.5, 7.3, 8.5, 9.4], "optB88-vdW": [4.8, 6.7, 8.0, 9.0], "spread": [2.1, 1.7, 1.4, 1.2]}}, "log10_reverse_rate_constant_per_second": {"r²SCAN+rVV10": [8.9, 9.9, 10.6, 11.1], "rev-vdW-DF2": [11.2, 11.8, 12.2, 12.4], "optB88-vdW": [11.2, 11.7, 12.1, 12.4], "spread": [2.3, 1.9, 1.6, 1.3]}, "log10_chance_that_a_colliding_molecule_reacts_before_it_leaves": {"r²SCAN+rVV10": [-3.5, -3.8, -4.0, -4.0], "rev-vdW-DF2": [-6.0, -5.9, -5.7, -5.6], "optB88-vdW": [-4.7, -4.8, -4.8, -4.8], "spread": [2.5, 2.1, 1.7, 1.6]}, "log10_rate_per_site_per_second_if_it_were_the_only_reaction": {"r²SCAN+rVV10": [0.8, 0.5, 0.3, 0.2], "rev-vdW-DF2": [-1.7, -1.6, -1.5, -1.4], "optB88-vdW": [-0.4, -0.5, -0.6, -0.6], "spread": [2.5, 2.1, 1.8, 1.6]}}, {"equation": "SiMe₂(NMe₂)₂ → SiMe₂(NMe₂)* + NMe₂*", "note": "By r²SCAN+rVV10 at 150 °C its product mostly falls back, so its rate rests on the assumed further step, and would be higher if that is quicker, as when its parts move apart on the metal or one of them desorbs.", "vibrations": "calculated", "over_its_transition_state_from_the_bound_molecule": {"log10_prefactor_per_second_at_250_C": 12.0, "log10_rate_constant_per_second": {"r²SCAN+rVV10": [-4.1, -1.0, 1.1, 2.6], "rev-vdW-DF2": [-4.0, -1.0, 1.1, 2.6], "optB88-vdW": [-4.9, -1.7, 0.5, 2.1], "spread": [0.9, 0.7, 0.6, 0.5]}}, "log10_rate_per_site_per_second_if_it_were_the_only_reaction": {"r²SCAN+rVV10": [-8.0, -9.4, -10.4, -11.0], "rev-vdW-DF2": [-14.2, -14.4, -14.6, -14.7], "optB88-vdW": [-13.3, -13.7, -14.0, -14.1], "spread": [6.2, 5.0, 4.2, 3.7]}}]}, "run_times": ["placing of the adsorbate's starts, by geometry alone: 4 s on 4 vCPUs (AMD EPYC).", "relaxations with a learned potential, and not DFT, 2 runs (91 atoms): 2 to 41 s each on one shared H100.", "anneals by molecular dynamics, and relaxations with a learned potential, and not DFT, 3 runs (91 atoms): 41 to 67 s each on one shared H100.", "search for poses with the learned potential PET-MAD-S 1.6.0 and D3 (91 atoms): 1,290 s on 16 vCPUs (AMD EPYC).", "r²SCAN+rVV10 relaxation, with the learned potential PET-MAD choosing the steps, 10 runs (64 to 91 atoms): 88 to 672 s each on 16 vCPUs (AMD EPYC).", "r²SCAN+rVV10 single point, with a search for lower electronic states, 11 runs (64 to 91 atoms): 512 to 1,836 s each on 16 vCPUs (AMD EPYC).", "r²SCAN+rVV10 relaxation of a molecule in the DFT code, with the learned potential PET-MAD choosing the steps (27 atoms): 34 s on 8 vCPUs (AMD EPYC).", "r²SCAN+rVV10 single point of a molecule in the DFT code, with a search for lower electronic states (27 atoms): 32 s on 8 vCPUs (AMD EPYC).", "search for the step's paths with the learned potential PET-MAD and D3(BJ), 2 runs (91 atoms): 4,907 to 4,938 s each on 16 vCPUs (AMD EPYC).", "r²SCAN+rVV10 search for saddles and their ends in the DFT code, with the learned potential PET-MAD choosing the steps, 2 runs (91 atoms): 4,097 to 4,683 s each on 16 vCPUs (AMD EPYC).", "rev-vdW-DF2 single point, with a search for lower electronic states, 4 runs (64 to 91 atoms): 217 to 571 s each on 16 vCPUs (AMD EPYC).", "optB88-vdW single point, with a search for lower electronic states, 4 runs (64 to 91 atoms): 224 to 814 s each on 16 vCPUs (AMD EPYC, Intel Xeon).", "RPBE single point, with a search for lower electronic states, 4 runs (64 to 91 atoms): 202 to 369 s each on 16 vCPUs (AMD EPYC, Intel Xeon).", "rev-vdW-DF2 single point of a molecule in the DFT code, with a search for lower electronic states (27 atoms): 26 s on 8 vCPUs (AMD EPYC).", "optB88-vdW single point of a molecule in the DFT code, with a search for lower electronic states (27 atoms): 21 s on 8 vCPUs (AMD EPYC).", "RPBE single point of a molecule in the DFT code, with a search for lower electronic states (27 atoms): 14 s on 8 vCPUs (AMD EPYC).", "rev-vdW-DF2 single points on 3 structures in the DFT code, with a search for lower electronic states, 2 runs (91 atoms): 883 to 1,196 s each on 16 vCPUs (AMD EPYC).", "optB88-vdW single points on 3 structures in the DFT code, with a search for lower electronic states, 2 runs (91 atoms): 988 to 1,364 s each on 16 vCPUs (AMD EPYC).", "RPBE single points on 3 structures in the DFT code, with a search for lower electronic states, 2 runs (91 atoms): 847 to 937 s each on 16 vCPUs (AMD EPYC).", "r²SCAN+rVV10 force constants by finite differences in the DFT code, 10 runs (91 atoms): 3,248 to 6,464 s each on 16 vCPUs (AMD EPYC, Intel Xeon).", "r²SCAN+rVV10 force constants by finite differences in the DFT code (27 atoms): 1,306 s on 8 vCPUs (AMD EPYC)."]}